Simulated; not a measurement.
{"formula": "NaBi2USe6", "space_group": "R3", "property": "effective masses", "method": {"name": "r²SCAN+rVV10 without spin–orbit coupling or phonons, as the bare bands' conductivity masses, averaged over each edge's carriers at 300 K", "program": "The DFT code and BoltzTraP2 26.3.1"}, "notes": ["A carrier's mass is the harmonic mean over directions.", "The distance to the next band is the least at one k-point, among the states within 0.1 eV of the edge.", "A density-of-states mass is that of one band with both spins which would hold as many carriers.", "The moments are held in their order, which a real crystal may have lost at 300 K. Another order, even of nearly the same energy, can halve or double a heavy mass.", "In reality an actinide's 5f bands are much changed by spin–orbit coupling and by correlation, which are left out, so the figures for any edge that is made of them are only a rough guide.", "Coordinates of k are in the reciprocal axes of the conventional cell.", "The remaining notes are on the crystal's structure and ground state.", "A partly filled 5f shell has several states in r²SCAN, and a calculation can end in one that is up to 0.1 eV per atom above the lowest, with another gap and another ranking of the magnetic orders.", "The ground state's moments on uranium are the spins alone, without the orbital moments that spin–orbit coupling brings. The real moments on uranium, and their order, may be quite different, or they may vanish.", "r²SCAN puts the filled 5f levels of uranium too high and the empty ones too low, so the real gap may be much wider than r²SCAN's.", "The ground state's two gaps alone don't show whether spin–orbit coupling has inverted the bands.", "With spin–orbit coupling a gap in r²SCAN+rVV10 is usually too narrow, unless the bands are inverted, so it needn't be nearer the real one than the gap without.", "r²SCAN+rVV10 can choose the wrong magnetic order, or give one to a crystal that really has none."], "caution": "Some of these results are doubtful; see the notes after them.", "structure": {"cell": {"a": 7.245, "c": 19.407}, "sites": [["Na", "3a", 0, 0, 0], ["Bi", "3a", 0, 0, 0.1941], ["Bi", "3a", 0, 0, 0.7007], ["U", "3a", 0, 0, 0.5085], ["Se", "9b", 0.0037, 0.7033, 0.5972], ["Se", "9b", 0.03, 0.332, 0.0992]], "relaxed_in": "r²SCAN+rVV10", "starting_structure": "a calculated one from the Alexandria database"}, "values": {"electron_mass_mₑ": 6.5, "electron_masses_by_direction_mₑ": {"in the ab plane": 6.5, "along c": 6.5}, "electron_density_of_states_mass_mₑ": 6.5, "effective_density_of_conduction_states_at_300_K_per_cm3": 4.2e+20, "conduction_bottom_at": "zone-boundary point k = (0.5, 0, 0.5)", "distance_to_the_next_conduction_band_of_its_spin_eV": 0.02, "distance_to_the_conduction_bottom_of_the_other_spin_eV": 0.45, "hole_mass_mₑ": 0.69, "hole_masses_by_direction_mₑ": {"in the ab plane": 0.64, "along c": 0.79}, "hole_density_of_states_mass_mₑ": 0.61, "effective_density_of_valence_states_at_300_K_per_cm3": 1.2e+19, "valence_top_at": "Γ", "distance_to_the_next_valence_band_of_its_spin_eV": 0.12, "distance_to_the_valence_top_of_the_other_spin_eV": 0.0}, "ground_state": {"method": "r²SCAN+rVV10", "program": "dft", "energy_above_hull_meV_per_atom": 70, "magnetic_order": "ferromagnetic", "kind_of_order_is_decided_in_this_method": false}, "notes_on_the_results": {"notes": ["The remaining notes are on the crystal's structure and ground state.", "The magnetic order is undecided, since the lowest states are too close to rank with confidence. The spins lie 7.2 Å or more apart and hardly couple, so they would be paramagnetic at all but the lowest temperatures."], "on_the_method": {"known_error": "We have no test on magnets or on bands as narrow as its electrons', whose masses depend strongly on the functional, and whose real carriers often hop as small polarons."}}, "run_times": {"this_property": ["r²SCAN+rVV10 single point with band energies, 5 runs (10 atoms, 150 k-points, spin-polarised): from 33 s (bands at 40 k-points) to 2.5 min (bands at 320 k-points) on 16 vCPUs (Intel Xeon), summing to 6.8 min.", "BoltzTraP2, band interpolation and Boltzmann transport (10 atoms, 12 bands, 388 irreducible k-points): 6 s on 4 vCPUs (AMD EPYC).", "Together these used 1.8 vCPU-hours."]}}